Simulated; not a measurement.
{"formula": "GdB6", "space_group": "Pm-3m", "property": "relaxed structure and ground state", "method": {"name": "LDA", "program": "dft", "in_general": "The crystal is relaxed with density functional theory in a plane-wave PAW code, using LDA, the local density approximation, with spin. DFT starts from a learned potential's guess (PET-MAD or PET-OMat) where that lies near the starting structure, and from the starting structure too where the guess goes far. A few collinear magnetic orders are tried wherever a moment survives, and the relaxation keeps the starting symmetry unless such an order lowers it. All this is at 0 K, for perfectly ordered crystals, without zero-point energy, spin–orbit coupling, a Hubbard U or long-range dispersion forces.", "caveats": ["Its PAW files were made for PBE, and in tests two programs' LDA formation energies typically differed by 0.01 eV per atom, and by 0.02 in oxides."]}, "values": {"volume_Å3_per_atom": 9.51, "density_g_per_cm3": 5.54, "formation_energy_eV_per_atom": -0.465, "band_gap_eV": 0.0, "magnetic_order": "antiferromagnetic", "net_spin_moment_μB_per_formula_unit": 0.0, "largest_atomic_spin_moment_μB": 6.75}, "structure": {"cell": {"a": 4.052}, "sites": [["Gd", "1a", 0, 0, 0], ["B", "6f", 0.1993, 0.5, 0.5]], "relaxed_in": "LDA", "starting_structure": "a measured one from the Crystallography Open Database", "before_relaxation": {"space_group": "Pm-3m", "cell": {"a": 4.112}, "sites": [["Gd", "1a", 0, 0, 0], ["B", "6f", 0.207, 0.5, 0.5]]}}, "measured": ["Measured at an unlisted temperature: a = 4.112 Å (Comptes Rendus Hebdomadaires des Seances de l'Academie des Sciences 234, 2621, 1952; COD 1009053). The relaxed volume is 4.3% smaller. In the measured cell, the relaxed fractional coordinates put every atom within 0.04 Å of its measured place."], "notes_on_the_results": {"notes": ["Relaxed GdB₆: space group Pm-3m, 7 atoms in the primitive cell, 9.51 Å³ per atom, 5.54 g/cm³", "Neighbours: Gd has 24 B at 2.98 Å. B has 5 B (1 at 1.61 and 4 at 1.72 Å) and 4 Gd at 2.98 Å.", "Formation energy: −0.465 eV per atom, from hcp Gd (space group P6_3/mmc, antiferromagnetic in LDA, unlike the real metal) and α-rhombohedral B (space group R-3m).", "Magnetism: antiferromagnetic, with no net moment. Spins are opposed in 2/3 of the Gd–Gd pairs at 4.05 Å and in 2/3 at 5.73 Å. The spins form alternating (110) layers, 2.9 Å apart. The moments within atomic spheres, whose radii are about 0.4 of each atom's shortest bond and so grow with it, are Gd ±6.75 μB.", "This is the lowest state found from four collinear starts. On the structure relaxed from parallel spins, rougher runs with fewer k-points give the states these energies in meV per Gd, by the share of Gd–Gd pairs that are opposed: this order (2/3 at 4.05 Å), −2.6; parallel, 0; all at 4.05 Å, +5.2; 1/3 at 4.05 Å, +12.2. With the full k-points, and relaxed only where that promised a gain, this state lies 8.4 meV per Gd below parallel spins. This order promised next to none, so its structure is the one to which the parallel start relaxed.", "Band gap (LDA): none, so it is a metal. Its electrons could fill whole bands, but these overlap the next by at least 1.90 eV. The density of states at the Fermi level, averaged over about 0.1 eV, is 0.25 per eV per atom."]}, "run_times": {"this_calculation": ["LDA single point, 8 runs (spin-polarised): from 1 s (7 atoms, 128 k-points) to 47 s (14 atoms, 686 k-points) on 4 vCPUs, summing to 1.8 min.", "LDA relaxation (7 atoms, 9×9×9 k-mesh, spin-polarised, 5 steps): 8 s on 4 vCPUs (AMD EPYC).", "LDA single point with band energies (14 atoms, 686 k-points, bands at 176 k-points, spin-polarised): 9 s on 16 vCPUs (AMD EPYC).", "Together these used 10 vCPU-minutes."]}}